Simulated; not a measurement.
{"formula": "C9H14N3O10S3Sm", "space_group": "P-1", "property": "relaxed structure and formation energy", "method": {"name": "r²SCAN+rVV10", "program": "our DFT code", "known_error": "On molecular and organic crystals with hydrogen in our tests, none with a Hubbard U, it put 14 formation energies 0.1 eV per atom below their measured enthalpies, and made volumes 5% too small, on average. Its competing phases and elements may have used any of our builds. Put on one zero, their energies agreed within 0.13 meV per atom in nine of ten, but about one magnetic run in fifty ended in another state."}, "notes": ["The hull is built from a list of measured and predicted phases of these elements, in the same method. Most of those were relaxed by a learned potential and then loosely by DFT, which in a few left the potential's cell as it was.", "The formation energy leaves out zero-point energy, which matters with so much hydrogen.", "An organic compound can lie far above the hull and still keep, since its bonds change only over high barriers.", "The groups are judged by their atoms' distances, and leave out bonds to metals.", "A label such as N1 counts that element's sites, in the structure's order.", "Our list of phases has no other structure of this formula, so none was compared.", "Sm is calculated as trivalent, with its 4f electrons held in the core, so their moment and levels are left out. Its PAW file is pslibrary's, regenerated with an added f projector that was set by agreement with VASP.", "Holding 4f in the core leaves false steps in formation energy from one lanthanide to the next. In our tests against measurement, and relative to La₂O₃, the sesquioxides in plain r²SCAN are bound too weakly by 0.4 eV for each Pr, 0.25 for Nd and 0.1 for Sm, and too strongly by up to 0.1 for Tb to Er and 0.2 for Tm. Gd's and Lu's, with 4f in the valence, are 0.15 and 0.2 too weak on that scale. The steps are smaller in alloys. The energy above the hull mostly cancels these steps. A frozen 4f shell overstates the lanthanides' contraction. In our r²SCAN tests against measured cells, insulators' volumes were typically 2% too large with Pr or Nd and 1 to 2% too small with Dy to Tm, against 0.5% too large with Y, La or Lu. Sm's empty 4f level may really lie below the conduction band, and narrow the gap.", "The gap in r²SCAN+rVV10 is usually too narrow, unless a real 4f level lies inside it."], "structure": {"cell": {"a": 8.259, "b": 8.904, "c": 11.533, "alpha": 100.28, "beta": 99.21, "gamma": 95.28}, "sites": [["N", "2i", 0.1161, 0.0482, 0.3215], ["N", "2i", 0.1127, 0.8877, 0.5872], ["N", "2i", 0.1224, 0.1361, 0.7064], ["H", "2i", -0.0073, 0.4203, 0.728], ["H", "2i", -0.0005, 0.7932, 0.9728], ["H", "2i", 0.0713, 0.2502, 0.1618], ["H", "2i", 0.0844, 0.5159, 0.1416], ["H", "2i", 0.2171, 0.7395, 0.495], ["H", "2i", 0.2028, 0.0848, 0.098], ["H", "2i", 0.2124, 0.8397, 0.874], ["H", "2i", 0.3639, 0.2115, 0.433], ["H", "2i", 0.354, 0.3243, 0.6783], ["H", "2i", 0.3633, 0.9578, 0.8594], ["H", "2i", 0.3431, 0.6502, 0.5534], ["H", "2i", 0.3322, -0.0096, 0.0417], ["H", "2i", 0.4087, 0.4065, 0.5026], ["H", "2i", 0.4389, 0.7046, 0.3308], ["Sm", "2i", 0.4743, 0.33, 0.0866], ["C", "2i", -0.0103, 0.4002, 0.8182], ["C", "2i", 0.0299, 0.9093, 0.2786], ["C", "2i", 0.0379, 0.1453, 0.3879], ["C", "2i", 0.164, 0.4315, 0.8916], ["C", "2i", 0.1883, 0.0279, 0.6398], ["C", "2i", 0.3325, 0.3267, 0.4269], ["C", "2i", 0.3763, 0.361, 0.3121], ["C", "2i", 0.4504, 0.2523, 0.7], ["C", "2i", 0.4843, 0.2666, 0.8337], ["O", "2i", 0.0046, 0.828, 0.898], ["O", "2i", 0.2082, 0.351, 0.9675], ["O", "2i", 0.2496, 0.5446, 0.8705], ["O", "2i", 0.2686, 0.3638, 0.2221], ["O", "2i", 0.29, 0.6625, 0.4743], ["O", "2i", 0.3201, 0.0852, 0.0948], ["O", "2i", 0.3337, 0.8615, 0.8851], ["O", "2i", 0.4604, 0.5996, 0.1043], ["O", "2i", 0.4575, 0.1568, 0.8849], ["O", "2i", 0.4708, 0.6209, 0.6928], ["S", "2i", 0.1228, 0.3349, 0.4471], ["S", "2i", 0.1309, 0.7816, 0.1905], ["S", "2i", 0.3905, 0.06, 0.6171]], "relaxed_in": "r²SCAN+rVV10", "before_relaxation": {"source": "a measured one from the Crystallography Open Database", "space_group": "P-1", "cell": {"a": 8.418, "b": 9.026, "c": 11.675, "alpha": 99.3, "beta": 99.65, "gamma": 96.05}, "sites": [["N", "2i", 0.1066, 0.0443, 0.3176], ["N", "2i", 0.1191, 0.8913, 0.5957], ["N", "2i", 0.1304, 0.1379, 0.7078], ["H", "2i", 0.015, 0.4104, 0.7341], ["H", "2i", 0.0278, 0.807, 0.9747], ["H", "2i", 0.0395, 0.2495, 0.1432], ["H", "2i", 0.0566, 0.5212, 0.1572], ["H", "2i", 0.2033, 0.6561, 0.5035], ["H", "2i", 0.2251, 0.0763, 0.0622], ["H", "2i", 0.2324, 0.8521, 0.8609], ["H", "2i", 0.3498, 0.2214, 0.428], ["H", "2i", 0.3708, 0.3124, 0.6824], ["H", "2i", 0.3714, 0.8787, 0.8138], ["H", "2i", 0.3718, 0.6803, 0.5341], ["H", "2i", 0.3725, 0.0178, 0.0631], ["H", "2i", 0.3921, 0.3925, 0.4863], ["H", "2i", 0.4473, 0.7063, 0.321], ["Sm", "2i", 0.4736, 0.3311, 0.0883], ["C", "2i", 0.0035, 0.3993, 0.8137], ["C", "2i", 0.0199, 0.9061, 0.2782], ["C", "2i", 0.0299, 0.1402, 0.3805], ["C", "2i", 0.1722, 0.4284, 0.8896], ["C", "2i", 0.1945, 0.0308, 0.6453], ["C", "2i", 0.3234, 0.322, 0.4209], ["C", "2i", 0.368, 0.3584, 0.308], ["C", "2i", 0.4559, 0.2519, 0.7039], ["C", "2i", 0.4915, 0.2679, 0.837], ["O", "2i", 0.0149, 0.8266, 0.9052], ["O", "2i", 0.213, 0.3479, 0.9636], ["O", "2i", 0.2576, 0.5419, 0.8705], ["O", "2i", 0.2644, 0.3623, 0.219], ["O", "2i", 0.2913, 0.6639, 0.4769], ["O", "2i", 0.3234, 0.0845, 0.0973], ["O", "2i", 0.3343, 0.849, 0.8709], ["O", "2i", 0.4626, 0.5986, 0.1035], ["O", "2i", 0.4734, 0.159, 0.8891], ["O", "2i", 0.4818, 0.6233, 0.6948], ["S", "2i", 0.1158, 0.3271, 0.4378], ["S", "2i", 0.1193, 0.7794, 0.1959], ["S", "2i", 0.3944, 0.0627, 0.6237]]}}, "values": {"formation_energy_eV_per_atom": -0.802, "energy_above_hull_meV_per_atom": 144, "band_gap_eV": 3.6, "gap_is_direct": false, "least_direct_gap_eV": 3.64, "density_g_per_cm3": 2.32, "volume_Å3_per_atom": 10.22, "magnetic_order_without_4f_moments": "none", "covalent_groups_of_non_metals_per_formula_unit": {"C9H6N3O6S3": 1, "H2O": 4}, "dimensions_of_bonding": 1, "is_polar": false, "nearest_neighbours_Å": {"H–O": 0.97, "H–C": 1.09, "C–O": 1.25, "N–C": 1.33, "C–S": 1.74, "Sm–O": 2.38}, "neighbours": {"N1, N2 and N3": "2 C at 1.33 to 1.34 Å (114 to 115° apart)", "H1, H4, H8, H9, H13 and H14": "1 C at 1.09 Å", "H2": "1 O at 0.97 Å, facing 1 O at 2.31 Å (O–H···O 131°)", "H3, H6, H7, H10, H11 and H12": "1 O at 0.97 to 0.99 Å, facing 1 O at 1.78 to 1.96 Å (O–H···O 153 to 171°)", "H5": "1 O at 0.98 Å, facing 1 N at 1.90 Å (O–H···N 161°)", "Sm": "9 O at 2.38 to 2.53 Å", "C1, C6 and C8": "2 H at 1.09 Å (106 to 108° apart), 1 C at 1.50 to 1.52 Å and 1 S at 1.79 to 1.80 Å (C–C–S 115 to 119°)", "C2, C3 and C5": "2 N at 1.33 to 1.34 Å (125 to 127° apart) and 1 S at 1.74 to 1.75 Å", "C4, C7 and C9": "2 O at 1.25 to 1.28 Å (120 to 126° apart) and 1 C at 1.50 to 1.52 Å", "O1 and O5": "2 H at 0.97 to 0.98 Å (102 to 103° apart)", "O2, O3, O4, O9 and O10": "1 C at 1.25 to 1.27 Å and 1 Sm at 2.38 to 2.53 Å", "O6 and O7": "2 H at 0.97 to 0.99 Å (107 to 110° apart) and 1 Sm at 2.45 to 2.46 Å", "O8": "1 C at 1.28 Å and 2 Sm at 2.39 and 2.52 Å", "S1, S2 and S3": "2 C at 1.74 to 1.80 Å (101 to 102° apart)"}, "shortest_distances_of_other_pairs_Å": {"Sm–C": 2.82, "Sm–Sm": 3.94}, "lowest_mixture_of_other_formulas": [{"formula": "(NH4)2SO4", "space_group": "Pna2_1", "share_of_atoms": 0.516, "formation_energy_eV_per_atom": -0.92, "structure_is_from": "the Materials Project"}, {"formula": "C", "share_of_atoms": 0.2}, {"formula": "Sm(CO3)(OH)", "space_group": "P2_12_12_1", "share_of_atoms": 0.175, "formation_energy_eV_per_atom": -2.39, "structure_is_from": "the Materials Project"}, {"formula": "(NH4)2S5", "space_group": "P2_1/c", "share_of_atoms": 0.047, "formation_energy_eV_per_atom": -0.3, "structure_is_from": "the Materials Project"}, {"formula": "H2O", "space_group": "R-3", "share_of_atoms": 0.037, "formation_energy_eV_per_atom": -1.067, "structure_is_from": "the Materials Project"}, {"formula": "S", "share_of_atoms": 0.025}], "energy_above_that_mixture_meV_per_atom": 144}, "measured": ["Measured at 298 K: a = 8.418 Å, b = 9.026 Å, c = 11.675 Å, α = 99.30°, β = 99.65° and γ = 96.05° (Wang et al., CrystEngComm, 2007; COD 7203003). The relaxed volume is 4.4% smaller. In the measured cell, the relaxed fractional coordinates put every atom but H within 0.19 Å of its measured place, and every H within 0.84 Å. A measured place of H is often rough, above all where it was found with X-rays, which hardly see H and put it too near the atom that it is bonded to."], "notes_on_the_results": {"notes": ["DFT reaches this structure both by itself and after a learned potential has taken the relaxation's first steps. No distortion of lower symmetry was looked for, except any that an order of spins or orbitals brings, so the crystal may be unstable against one.", "Through its 9 O, Sm shares an edge with 1 Sm. That count leaves out N, C and S.", "The strongest bonds, judged by their lengths, form chains and separate H₂O groups, and the shortest contact between those is H–O at 1.78 Å. Between atoms other than H it is O–O at 2.72 Å.", "The formation energy is relative to N₂ molecules, H₂ molecules, rhombohedral Sm, graphite, O₂ molecules and orthorhombic S₈.", "No moments survive from a start with parallel spins.", "The band gap is indirect, from the zone-boundary point k = (0.5, 0.5, −0.5) to the zone-boundary point k = (0, 0.5, 0). The least direct gap lies at the zone-boundary point k = (0, 0.5, −0.5). Here k is in the reciprocal axes of the conventional cell."]}, "run_times": {"relaxation_and_ground_state": ["The learned potential PET-OMat, first guess at the structure, which DFT may not use (80 atoms): 70 s on 4 vCPUs (AMD EPYC).", "Our DFT code, r²SCAN+rVV10 single point, 2 runs (80 atoms, 12 k-points, spin-polarised): 18 to 20 s each on 16 vCPUs (AMD EPYC).", "Our DFT code, r²SCAN+rVV10 relaxation, 5 runs (80 atoms): from 18 s (12 k-points, 2 steps) to 50 s (12 k-points, 16 steps) on 16 vCPUs (AMD EPYC), summing to 3.1 min.", "Our DFT code, r²SCAN+rVV10 single point with band energies, 2 runs (80 atoms, 12 k-points): 37 s (bands at 67 k-points) and 58 s (bands at 95 k-points) on 16 vCPUs (AMD EPYC).", "Together these used 89 vCPU-minutes."]}}